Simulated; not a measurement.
{"formula": "BaOsO3", "space_group": "Pm-3m", "property": "band gap", "method": {"name": "HSE06, without phonons or spin–orbit coupling", "program": "dft", "known_error": "In our tests HSE06 left no gap in two magnets that are measured to have one of about 1 eV or more."}, "notes": ["The calculation keeps the crystal's symmetry, so it could miss a gap that needs orbitals or charges to order, or atoms to pair.", "Spin–orbit coupling, which is left out, can open a gap in a partly filled 4d or 5d shell.", "An atomic sphere holds only a third to three quarters of a 4d or 5d ion's spin.", "The remaining notes are on the crystal's structure and ground state.", "A real form can lie above another if it is made at high pressure or temperature. DFT can also misrank two forms, as r²SCAN puts rutile above anatase, and hcp Co above bcc.", "Without a U, r²SCAN can turn an insulating oxide or halide with moments into a metal.", "The magnetic orders were compared without spin–orbit coupling, which is strong on Os, and can change which is lowest.", "r²SCAN can give a metal moments that are too large, or that the real one lacks, and can choose the wrong order."], "caution": "The crystal's structure or ground state is in some doubt; see the notes after the results.", "values": {"band_gap_eV": 0.0, "sizes_of_the_largest_moments_within_atomic_spheres_μB": {"Os": 0.94, "O": 0.25}}, "measured": ["Measured: band gap 0 eV (a metal, no gap)."], "structure": {"cell": {"a": 4.027}, "sites": [["Ba", "1a", 0, 0, 0], ["Os", "1b", 0.5, 0.5, 0.5], ["O", "3c", 0, 0.5, 0.5]], "relaxed_in": "r²SCAN", "starting_structure": "a calculated one from the Materials Project"}, "ground_state": {"method": "r²SCAN", "program": "dft", "energy_above_hull_meV_per_atom": 96, "band_gap_eV": 0.0, "band_gap_with_spin_orbit_eV": 0.0, "magnetic_order": "antiferromagnetic"}, "notes_on_the_results": {"notes": ["The remaining notes are on the crystal's structure and ground state.", "Another structure of this formula, one built by analogy with a form of BaRuO₃, in space group P6_3/mmc, lies 46 meV per atom below the crystal.", "In its magnetic order, a distortion strains the crystal by up to 1.2%, which is averaged out in the structure that is given.", "Spin–orbit coupling takes the ground state's density of states at the Fermi level from 0.20 to 0.41 per eV per atom.", "By the formula's charges, its Os has four 5d electrons, and in an octahedron spin–orbit coupling usually leaves such an ion with no moment (J = 0). So the real crystal may well have no moments on Os, and no order of them. In our tests K₂OsBr₆ and Ba₂YIrO₆ kept their moments even with the coupling, though both are really non-magnetic (Warzanowski et al., doi:10.1103/PhysRevB.108.125120, 2023; and Hammerath et al., arXiv:1707.06027, 2017)."]}, "run_times": {"this_property": ["HSE06 single point with band energies (20 atoms, 98 k-points, bands at 8 k-points, spin-polarised): 11 min on 16 vCPUs (AMD EPYC).", "HSE06 single point with band energies (20 atoms, 98 k-points, bands at 8 k-points, spin-polarised): 7.9 min on 32 vCPUs (AMD EPYC).", "PBEsol+U single point, 2 runs (20 atoms, 16 k-points, spin-polarised): 11 to 63 s each on 4 vCPUs (AMD EPYC).", "PBEsol+U search for the lowest filling of the orbitals (20 atoms, 16 k-points, spin-polarised, light settings): 4.4 min on 4 vCPUs (AMD EPYC).", "PBEsol+U single point, 2 runs (20 atoms, 16 k-points, spin-polarised): 13 to 18 s each on 4 vCPUs (AMD EPYC).", "Together these used 7.6 vCPU-hours."]}}